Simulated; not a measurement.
{"formula": "Ga2O3", "crystal": "β-Ga2O3", "space_group": "C2/m", "property": "how much a point defect lowers the lattice thermal conductivity", "of": {"defect": "Fe on Ga's site", "site": "4i (0.3412, 0, 0.1853)", "charge": 0, "unpaired_electrons": 5, "guest's_distance_from_that_site_in_r²SCAN_Å": 0.04, "masses_amu": {"Fe": 55.8, "Ga": 69.7}, "1e20_per_cm3_as_percent_of_the_atoms": 0.11}, "series": ["Defects on Ga's site in β-Ga2O3, at a charge of 0, as scatterers of heat", "Fe on Ga's site in β-Ga2O3, at each charge, as a scatterer of heat", "Fe on Ga's site in different crystals, at a charge of 0, as a scatterer of heat"], "method": {"programs": "VASP 6.6.1 for the forces, phono3py 4.13 for three-phonon scattering and the Boltzmann equation, FourPhonon 1.3 for four-phonon scattering, and our own scripts for the sum over the three lowest branches, isotope scattering (by Tamura's formula), relaxations, force constants and T-matrix", "steps": ["The defect's spin and starting structure were taken from a separate search of ours in VASP, among several structures. By that search's energies in r²SCAN, set against HSE06's band edges, this is its stable charge for Fermi levels from 1.37 to 4 eV above the valence-band top, in a gap of 4.2 eV.", "It was relaxed in r²SCAN in supercells of 90 and 160 sites, and from r²SCAN's structure in HSE06 and in PBEsol in 90, each at that method's own lattice constants, with its spin held. Its distances and stretching constants are given for the large supercell in r²SCAN, and for the small one in the other two. ", "In each of those, force constants were calculated for the guest and its first neighbours, and for any far-moved or spin-bearing atoms and their neighbours, by moves of ±0.02 Å, with symmetry used for equivalent atoms. In r²SCAN's small supercell that was done for the nearest 16 atoms, out to about the second neighbours, and every method takes the outer ones' part from there. HSE06 and PBEsol take the change from the small supercell to the large one from r²SCAN. Further out, to about 9 Å, the change in the force constants comes from the defect's strain and the pure crystal's third-order constants.", "Each phonon's rate of scattering is the T-matrix's, which holds to all orders for one defect in an endless crystal (after Mingo and others, 2010). It's averaged over the defect's orientations, multiplied by the concentration, and added to the phonon's other rates. A rate that is given for a frequency is a weighted mean over the phonons within about 12% of it, each scaled to it as the fourth power (or within about 20% and as the square, for the pure crystal's). So near a sharp resonance it can be far from the rate at that very frequency. Mass and bonds interfere, so their separate parts don't add up to the whole. A resonance here is a frequency at which one scattering channel's phase shift rises through an odd multiple of π/2, where that channel scatters as strongly as it can. It may be sharp or very broad, and is counted only if the shift goes on by at least 0.1π before it falls back. The shifts are found with the crystal's spectrum smoothed over about 0.2% of its highest frequency, so a resonance that needs a sharper feature of that spectrum, such as a flat band's edge, isn't counted. In 200 tests on coarser grids of frequencies and wavevectors, 96% gave the same result within 3%. In the others the lowest resonance moved by up to 60%, or was found on only one grid.", "The pure crystal was relaxed in each method, at 0 K and with no thermal expansion. HSE06's was relaxed in r²SCAN with the hybrid's change in the forces and stress added, as found in a supercell of 90 atoms.", "Its harmonic force constants come from moving each atom by ±0.02 Å, in r²SCAN in a supercell of 160 atoms. HSE06's and PBEsol's are those, plus the method's own difference from r²SCAN in 90 atoms. Each supercell has one k-point, away from Γ, and a cutoff of 420 eV. The dipoles' long-range part has VASP's Born charges in PBEsol, and the electronic permittivity in r²SCAN from our DFT code. It's multiplied by 1.05 in HSE06 and 0.91 in PBEsol, as fitted to their distant force constants.", "Its third- and fourth-order constants were fitted to the forces in small, randomly shaken supercells, in r²SCAN and in PBEsol. HSE06 has no fit of its own. It takes r²SCAN's, with the third order multiplied by 0.99, the ratio of the two methods' cubic forces in one shaken supercell.", "The conductivity is the lattice's alone, with three-phonon, four-phonon and natural isotope scattering, and is a mean over directions unless one is named. Relaxation times were summed over a mesh of 2,990 wavevectors, except in the three lowest branches, which our own script summed over 6,000 distinct ones that crowd towards Γ. There the three- and four-phonon rates are interpolated, with the three-phonon ones near Γ calculated on meshes two and four times as fine. For longer waves than were calculated, both are taken to fall as the square of the frequency. What the full solution of the Boltzmann equation adds to the relaxation times' result was taken from a mesh of 126 wavevectors, and the tunnelling between branches was added."], "known_error": "This method missed our pass mark against measurements at 300 K. For 11 impurities that give few free carriers, r²SCAN's added thermal resistivity is typically off by a factor of 1.6, either way, where the mark was 1.5. The worst three are off by 2.5 to 3, and the conductivity itself typically by 22%. Of 21 pairs of their samples that differ clearly, 15 are in the right order. A twelfth impurity gave no result. No oxide is in that check. The change in the force constants is cut off beyond the nearest atoms, in every method alike. Against r²SCAN's own forces for a frozen sound wave, on ten dopants, that put the bonds' part of the scattering off by about 10% in the middle of the acoustic band, and by a typical factor of 1.5 (2.7 at worst) at the lowest frequencies tested, either way. Against published calculations of 12 defects, r²SCAN's added resistivity is within 40% for nine. For three shallow dopants it's about two to four times smaller than theirs, which we haven't explained."}, "results": {"r²SCAN": {"mean_conductivity_at_300_K_W_per_m_K": {"pure": 19.0, "1e17 per cm³": 19.0, "1e18 per cm³": 19.0, "1e19 per cm³": 19.0, "1e20 per cm³": 18.9, "1e21 per cm³": 18.0}, "defects_per_cm3_that_lower_it_by": {"a tenth": "over 1e21", "half": "over 1e21"}, "with_1e20_defects_per_cm3": {"fall_at_300_K_percent": 0.59, "added_thermal_resistivity_at_300_K_m_K_per_kW": 0.31, "conductivity_at_300_K_with_part_of_the_scattering_W_per_m_K": {"the change of mass alone": 18.9, "the change of the bonds alone": 18.9}, "other_conductivities_W_per_m_K": {"along a, at 300 K": {"pure": 14.1, "with_defects": 14.0}, "along b, at 300 K": {"pure": 24.5, "with_defects": 24.3}, "across a and b, at 300 K": {"pure": 18.6, "with_defects": 18.5}, "at 200 K": {"pure": 32.5, "with_defects": 32.1}, "at 400 K": {"pure": 13.6, "with_defects": 13.5}, "at 600 K": {"pure": 8.71, "with_defects": 8.69}, "with boundaries that limit free paths to 20 nm, at 300 K": {"pure": 6.17, "with_defects": 6.14}, "with boundaries that limit free paths to 100 nm, at 300 K": {"pure": 10.2, "with_defects": 10.1}, "with boundaries that limit free paths to 1000 nm, at 300 K": {"pure": 15.0, "with_defects": 14.9}}, "below_which_half_of_the_heat_is_carried_by_relaxation_times_at_300_K": {"frequency_THz": {"pure": 2.3}, "free_path_nm": {"pure": 79}}, "mean_scattering_rates_of_phonons_at_300_K_per_ns": {"1 THz": {"by_the_defects": 0.012, "by_their_mass_alone": 0.0031, "by_their_bonds_alone": 0.01, "in_the_pure_crystal": 16}, "1.5 THz": {"by_the_defects": 0.056, "by_their_mass_alone": 0.017, "by_their_bonds_alone": 0.049, "in_the_pure_crystal": 36}, "2 THz": {"by_the_defects": 0.17, "by_their_mass_alone": 0.061, "by_their_bonds_alone": 0.17, "in_the_pure_crystal": 63}, "3 THz": {"by_the_defects": 0.61, "by_their_mass_alone": 0.3, "by_their_bonds_alone": 1.1, "in_the_pure_crystal": 130}, "4 THz": {"by_the_defects": 2.8, "by_their_mass_alone": 2.4, "by_their_bonds_alone": 7.6, "in_the_pure_crystal": 210}, "6 THz": {"by_the_defects": 2.9, "by_their_mass_alone": 4.6, "by_their_bonds_alone": 5.5, "in_the_pure_crystal": 320}}}, "lowest_resonance": "none up to 7.8 THz, below which over 90% of the pure crystal's heat is carried", "the_guest's_neighbours": [{"to": "2 O", "distance_Å": 1.95, "stretching_constant_eV_per_Å2": 6.5}, {"to": "1 O", "distance_Å": 1.96, "stretching_constant_eV_per_Å2": 5.9}, {"to": "1 O", "distance_Å": 2.06, "stretching_constant_eV_per_Å2": 2.9}, {"to": "2 O", "distance_Å": 2.14, "stretching_constant_eV_per_Å2": 1.0}], "Ga's_neighbours_in_the_pure_crystal": [{"to": "3 O", "distance_Å": 1.95, "stretching_constant_eV_per_Å2": 6.1}, {"to": "1 O", "distance_Å": 2.01, "stretching_constant_eV_per_Å2": 3.3}, {"to": "2 O", "distance_Å": 2.08, "stretching_constant_eV_per_Å2": 1.2}], "principal_stiffnesses_against_moving_that_atom_alone_eV_per_Å2": {"Fe": [12.7, 17.3, 18.7], "Ga in the pure crystal": [13.7, 18.4, 19.8]}}, "HSE06": {"mean_conductivity_at_300_K_W_per_m_K": {"pure": 16.4, "1e17 per cm³": 16.4, "1e18 per cm³": 16.4, "1e19 per cm³": 16.4, "1e20 per cm³": 16.3, "1e21 per cm³": 15.6}, "defects_per_cm3_that_lower_it_by": {"a tenth": "over 1e21", "half": "over 1e21"}, "with_1e20_defects_per_cm3": {"fall_at_300_K_percent": 0.52, "added_thermal_resistivity_at_300_K_m_K_per_kW": 0.32, "conductivity_at_300_K_with_part_of_the_scattering_W_per_m_K": {"the change of mass alone": 16.4, "the change of the bonds alone": 16.4}, "other_conductivities_W_per_m_K": {"along a, at 300 K": {"pure": 12.1, "with_defects": 12.1}, "along b, at 300 K": {"pure": 20.9, "with_defects": 20.8}, "across a and b, at 300 K": {"pure": 16.3, "with_defects": 16.2}, "at 200 K": {"pure": 27.7, "with_defects": 27.4}, "at 400 K": {"pure": 11.8, "with_defects": 11.7}, "at 600 K": {"pure": 7.61, "with_defects": 7.6}, "with boundaries that limit free paths to 20 nm, at 300 K": {"pure": 5.65, "with_defects": 5.62}, "with boundaries that limit free paths to 100 nm, at 300 K": {"pure": 9.04, "with_defects": 8.99}, "with boundaries that limit free paths to 1000 nm, at 300 K": {"pure": 13.1, "with_defects": 13.0}}, "below_which_half_of_the_heat_is_carried_by_relaxation_times_at_300_K": {"frequency_THz": {"pure": 2.2}, "free_path_nm": {"pure": 74}}, "mean_scattering_rates_of_phonons_at_300_K_per_ns": {"1 THz": {"by_the_defects": 0.013, "by_their_mass_alone": 0.0031, "by_their_bonds_alone": 0.011, "in_the_pure_crystal": 21}, "1.5 THz": {"by_the_defects": 0.065, "by_their_mass_alone": 0.016, "by_their_bonds_alone": 0.054, "in_the_pure_crystal": 47}, "2 THz": {"by_the_defects": 0.24, "by_their_mass_alone": 0.062, "by_their_bonds_alone": 0.19, "in_the_pure_crystal": 82}, "3 THz": {"by_the_defects": 0.66, "by_their_mass_alone": 0.32, "by_their_bonds_alone": 0.71, "in_the_pure_crystal": 160}, "4 THz": {"by_the_defects": 2.8, "by_their_mass_alone": 2.8, "by_their_bonds_alone": 4.8, "in_the_pure_crystal": 280}, "6 THz": {"by_the_defects": 3.1, "by_their_mass_alone": 5.0, "by_their_bonds_alone": 3.4, "in_the_pure_crystal": 380}}}, "lowest_resonance": "none up to 7.9 THz, below which over 90% of the pure crystal's heat is carried", "the_guest's_neighbours": [{"to": "2 O", "distance_Å": 1.95, "stretching_constant_eV_per_Å2": 6.3}, {"to": "1 O", "distance_Å": 1.96, "stretching_constant_eV_per_Å2": 5.6}, {"to": "1 O", "distance_Å": 2.06, "stretching_constant_eV_per_Å2": 3.0}, {"to": "2 O", "distance_Å": 2.12, "stretching_constant_eV_per_Å2": 1.0}], "Ga's_neighbours_in_the_pure_crystal": [{"to": "2 O", "distance_Å": 1.94, "stretching_constant_eV_per_Å2": 5.8}, {"to": "1 O", "distance_Å": 1.94, "stretching_constant_eV_per_Å2": 5.4}, {"to": "1 O", "distance_Å": 2.01, "stretching_constant_eV_per_Å2": 3.1}, {"to": "2 O", "distance_Å": 2.08, "stretching_constant_eV_per_Å2": 0.8}], "principal_stiffnesses_against_moving_that_atom_alone_eV_per_Å2": {"Fe": [13.2, 17.7, 19.2], "Ga in the pure crystal": [13.3, 17.4, 19.4]}}, "PBEsol": {"mean_conductivity_at_300_K_W_per_m_K": {"pure": 17.2, "1e17 per cm³": 17.2, "1e18 per cm³": 17.2, "1e19 per cm³": 17.2, "1e20 per cm³": 17.1, "1e21 per cm³": 16.0}, "defects_per_cm3_that_lower_it_by": {"a tenth": "over 1e21", "half": "over 1e21"}, "with_1e20_defects_per_cm3": {"fall_at_300_K_percent": 0.8, "added_thermal_resistivity_at_300_K_m_K_per_kW": 0.47, "conductivity_at_300_K_with_part_of_the_scattering_W_per_m_K": {"the change of mass alone": 17.1, "the change of the bonds alone": 17.0}, "other_conductivities_W_per_m_K": {"along a, at 300 K": {"pure": 12.5, "with_defects": 12.4}, "along b, at 300 K": {"pure": 22.4, "with_defects": 22.2}, "across a and b, at 300 K": {"pure": 16.8, "with_defects": 16.7}, "at 200 K": {"pure": 29.1, "with_defects": 28.7}, "at 400 K": {"pure": 12.3, "with_defects": 12.3}, "at 600 K": {"pure": 7.93, "with_defects": 7.9}, "with boundaries that limit free paths to 20 nm, at 300 K": {"pure": 5.83, "with_defects": 5.78}, "with boundaries that limit free paths to 100 nm, at 300 K": {"pure": 9.48, "with_defects": 9.4}, "with boundaries that limit free paths to 1000 nm, at 300 K": {"pure": 13.8, "with_defects": 13.6}}, "below_which_half_of_the_heat_is_carried_by_relaxation_times_at_300_K": {"frequency_THz": {"pure": 2.2}, "free_path_nm": {"pure": 72}}, "mean_scattering_rates_of_phonons_at_300_K_per_ns": {"1 THz": {"by_the_defects": 0.019, "by_their_mass_alone": 0.0036, "by_their_bonds_alone": 0.018, "in_the_pure_crystal": 18}, "1.5 THz": {"by_the_defects": 0.086, "by_their_mass_alone": 0.019, "by_their_bonds_alone": 0.084, "in_the_pure_crystal": 40}, "2 THz": {"by_the_defects": 0.27, "by_their_mass_alone": 0.075, "by_their_bonds_alone": 0.32, "in_the_pure_crystal": 70}, "3 THz": {"by_the_defects": 1.4, "by_their_mass_alone": 0.33, "by_their_bonds_alone": 3.2, "in_the_pure_crystal": 140}, "4 THz": {"by_the_defects": 4.6, "by_their_mass_alone": 2.7, "by_their_bonds_alone": 10, "in_the_pure_crystal": 230}, "6 THz": {"by_the_defects": 3.5, "by_their_mass_alone": 3.5, "by_their_bonds_alone": 5.9, "in_the_pure_crystal": 350}}}, "lowest_resonance": "none up to 7.5 THz, below which over 90% of the pure crystal's heat is carried", "the_guest's_neighbours": [{"to": "2 O", "distance_Å": 1.94, "stretching_constant_eV_per_Å2": 6.4}, {"to": "1 O", "distance_Å": 1.95, "stretching_constant_eV_per_Å2": 5.6}, {"to": "1 O", "distance_Å": 2.07, "stretching_constant_eV_per_Å2": 2.7}, {"to": "2 O", "distance_Å": 2.14, "stretching_constant_eV_per_Å2": 0.8}], "Ga's_neighbours_in_the_pure_crystal": [{"to": "3 O", "distance_Å": 1.95, "stretching_constant_eV_per_Å2": 5.7}, {"to": "1 O", "distance_Å": 2.02, "stretching_constant_eV_per_Å2": 3.2}, {"to": "2 O", "distance_Å": 2.08, "stretching_constant_eV_per_Å2": 1.2}], "principal_stiffnesses_against_moving_that_atom_alone_eV_per_Å2": {"Fe": [11.5, 15.7, 17.5], "Ga in the pure crystal": [12.6, 16.7, 18.4]}}}, "agreement": "At 300 K, 1e20 of these defects per cm³ lower the mean conductivity by 0.59% in r²SCAN, 0.52% in HSE06 and 0.8% in PBEsol. So the methods roughly agree on the added resistivity, whose largest value is 1.51 times the smallest. Beside that of the Ga that it replaces, the guest's mean stiffness is 6% lower in r²SCAN, the same in HSE06 and 6% lower in PBEsol. In r²SCAN and PBEsol the change of the bonds alone scatters more than that of mass; in HSE06 the changes of mass and of the bonds scatter about equally. None of them has a resonance in the range that was searched.", "structure": {"host": {"cell_in_Å": {"r²SCAN": {"a": 12.276, "b": 3.047, "c": 5.822, "β": 103.8}, "HSE06": {"a": 12.285, "b": 3.042, "c": 5.807, "β": 103.736}, "PBEsol": {"a": 12.273, "b": 3.049, "c": 5.811, "β": 103.733}}, "sites_in_r²SCAN": [["Ga", "4i", 0.0907, 0.0, 0.295], ["Ga", "4i", 0.3412, 0.0, 0.1853], ["O", "4i", 0.1647, 0.0, 0.6094], ["O", "4i", 0.1733, 0.0, 0.0629], ["O", "4i", 0.4963, 0.0, 0.7561]], "starting_structure": "a measured one from the Crystallography Open Database"}, "the_guest's_place_in_r²SCAN_as_fractions_of_the_cell": [0.343, 0.0, 0.193], "nearby_atoms_in_r²SCAN_in_Å_from_the_guest_with_x_along_a_and_y_in_the_plane_of_a_and_b": [["Fe", 0.0, 0.0, 0.0], ["O", -0.37, -1.55, 1.13], ["O", -0.37, 1.55, 1.13], ["O", 1.93, 0.0, 0.3], ["O", -1.92, 0.0, -0.75], ["O", 0.16, -1.55, -1.46], ["O", 0.16, 1.55, -1.46], ["Ga", 0.0, 3.05, -0.06], ["Ga", 0.0, -3.05, -0.06], ["Ga", -1.73, -1.52, -2.14], ["Ga", -1.73, 1.52, -2.14], ["Ga", -3.24, 0.0, 0.57], ["Ga", 0.11, -1.53, 2.91], ["Ga", 0.11, 1.53, 2.91], ["Ga", 2.92, -1.53, 0.58], ["Ga", 2.92, 1.53, 0.58], ["O", 1.11, 0.0, 3.18]]}, "notes": {"on all the methods": ["These values are for this defect alone, spread at random, with no clusters or precipitates. The higher concentrations may be far more than the crystal can dissolve.", "Scattering by the defect's spin, or by its hopping between equivalent distortions, is left out.", "Spin–orbit coupling is left out.", "In r²SCAN, the added resistivity at 1e20 per cm³ changes by 3% without the finest mesh of wavevectors, by relaxation times, and by 16% if the second neighbours' own force constants come from the strain alone. So the change in the bonds reaches far, and some of it probably lies beyond the atoms that were moved.", "One of the pure crystal's shear moduli can be found from its long waves in two ways, which elasticity requires to agree. As speeds of sound, they differ by 8% in r²SCAN, probably from errors in the supercell's most distant force constants. ", "The pure crystal's own force constants and scattering rates were calculated once beforehand, in 1,291 core-hours, which the runs below leave out."]}, "run_times": ["r²SCAN relaxation in VASP, 2 runs (90 to 160 atoms): 1,376 to 2,064 s each on 32 vCPUs (AMD EPYC).", "r²SCAN force constants in VASP, 10 runs (90 to 160 atoms): 1,575 to 8,383 s each on 32 vCPUs (AMD EPYC, Intel Xeon).", "the change in the force constants, and the supercell's stability, 4 runs: 1 to 3 s each on 4 vCPUs (AMD EPYC, Intel Xeon).", "the T-matrix, and the Boltzmann equation in phono3py, 3 runs: 135 to 211 s each on 16 vCPUs (AMD EPYC, Intel Xeon).", "the scattering's phase shifts, for any resonances, 3 runs: 74 to 85 s each on 16 vCPUs (AMD EPYC).", "HSE06 relaxation in VASP (90 atoms): 4,674 s on 32 vCPUs (Intel Xeon).", "HSE06 single point, with the orbitals' phases, in VASP (90 atoms): 1,776 s on 32 vCPUs (Intel Xeon).", "HSE06 force constants in VASP, 5 runs (90 atoms): 5,102 to 7,896 s each on 32 vCPUs (AMD EPYC, Intel Xeon).", "PBEsol relaxation in VASP (90 atoms): 476 s on 16 vCPUs (Intel Xeon).", "PBEsol force constants in VASP, 2 runs (90 atoms): 2,142 to 2,236 s each on 16 vCPUs (AMD EPYC, Intel Xeon)."]}